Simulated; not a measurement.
{"formula": "BaPd3H6", "space_group": "R3", "property": "relaxed structure and formation energy", "method": {"name": "r²SCAN", "program": "dft", "known_error": "On compounds other than oxides and halides in our tests, it missed measured formation enthalpies by 0.06 eV per atom and volumes by 1.6% on average. Its competing phases and elements may have used any of our builds. Put on one zero, their energies agreed within 0.13 meV per atom in nine of ten, but about one magnetic run in fifty ended in another state."}, "notes": ["A learned potential took the relaxation's first steps, and DFT finished it. No distortion of lower symmetry was looked for, except any that an order of spins or orbitals brings, so the crystal may be unstable against one.", "The hull is built from a list of measured and predicted phases of these elements, in the same method. Most of those were relaxed by a learned potential and then loosely by DFT, which in a few left the potential's cell as it was.", "In our tests the cohesive energies of 22 transition metals missed by 0.4 eV per atom on average, and a compound carries its elements' errors in proportion.", "The states at the Fermi level are averaged over about 0.1 eV.", "The formation energy leaves out zero-point energy, which matters with so much hydrogen.", "A label such as Pd1 counts that element's sites, in the structure's order.", "The formation energy is relative to bcc Ba, fcc Pd (ferromagnetic in r²SCAN, unlike the real metal; the moments lower that metal by about 10 meV per Pd atom) and H₂ molecules.", "Our list of phases has no other structure of this formula, so none was compared."], "structure": {"cell": {"a": 4.991, "c": 16.732}, "sites": [["Ba", "3a", 0, 0, 0], ["Pd", "3a", 0, 0, 0.1932], ["Pd", "3a", 0, 0, 0.4714], ["Pd", "3a", 0, 0, 0.7995], ["H", "9b", 0.0055, 0.5317, 0.0765], ["H", "9b", 0.01, 0.3525, 0.1966]], "relaxed_in": "r²SCAN", "before_relaxation": {"source": "a calculated one from the Alexandria database", "space_group": "R3", "cell": {"a": 5.024, "c": 16.639}, "sites": [["Ba", "3a", 0, 0, 0], ["Pd", "3a", 0, 0, 0.1951], ["Pd", "3a", 0, 0, 0.4709], ["Pd", "3a", 0, 0, 0.7992], ["H", "9b", 0.0053, 0.5302, 0.0748], ["H", "9b", 0.0088, 0.3543, 0.1962]]}}, "values": {"formation_energy_eV_per_atom": -0.302, "energy_above_hull_meV_per_atom": 21, "cohesive_energy_eV_per_atom": 3.14, "band_gap_eV": 0.0, "states_at_fermi_level_per_eV_per_atom": 0.2, "unenhanced_sommerfeld_coefficient_mJ_per_K2_per_mol_of_atoms": 0.47, "density_g_per_cm3": 6.38, "volume_Å3_per_atom": 12.03, "magnetic_order": "none", "dimensions_of_bonding": 3, "is_polar": true, "nearest_neighbours_Å": {"Pd–H": 1.74, "Ba–H": 2.68}, "neighbours": {"Ba": "9 H (3 at 2.68, 3 at 2.83 and 3 at 2.93 Å)", "Pd1": "3 H at 1.74 Å and 6 Pd (3 at 3.03 and 3 at 3.05 Å) [PdH₃ trigonal plane]", "Pd2": "6 H (3 at 1.76 and 3 at 1.87 Å) and 6 Pd (3 at 2.88 and 3 at 3.03 Å)", "Pd3": "6 H (3 at 1.75 and 3 at 1.98 Å) and 6 Pd (3 at 2.88 and 3 at 3.05 Å)", "H1": "2 Pd at 1.75 and 1.76 Å (111° apart) and 2 Ba at 2.68 and 2.93 Å", "H2": "3 Pd (1 at 1.74, 1 at 1.87 and 1 at 1.98 Å) and 1 Ba at 2.83 Å"}, "shortest_distances_of_other_pairs_Å": {"Ba–Pd": 3.23}, "lowest_mixture_of_other_formulas": [{"formula": "BaPdH3", "space_group": "I4/mcm", "share_of_atoms": 0.5, "formation_energy_eV_per_atom": -0.557, "structure_is_from": "OQMD"}, {"formula": "PdH", "space_group": "F-43m", "share_of_atoms": 0.4, "formation_energy_eV_per_atom": -0.11, "structure_is_from": "OQMD"}, {"formula": "H2", "share_of_atoms": 0.1}], "energy_above_that_mixture_meV_per_atom": 21}, "notes_on_the_results": {"notes": ["Through its 9 H, Ba shares a face with 1 Pd, edges with 6 Pd, and corners with 6 Ba and 6 Pd. Through its 3 H, Pd1 shares corners with 3 Ba and 6 Pd (Pd–H–Pd 110 to 114°). Through its 6 H, Pd2 shares edges with 3 Ba and 3 Pd, and corners with 3 Ba and 3 Pd (Pd–H–Pd 114°). Through its 6 H, Pd3 shares a face with 1 Ba, edges with 3 Ba and 3 Pd, and corners with 3 Pd (Pd–H–Pd 110°).", "The PdH in the mixture lies 51 meV per atom below a measured form, which is in space group Fm-3m (COD 1539199).", "The relaxed crystal is itself among the listed phases, one from Alexandria.", "No lower state came from starting with parallel spins.", "Its electrons could fill whole bands, but these overlap the next by at least 1.08 eV."]}, "run_times": {"relaxation_and_ground_state": ["The learned potential PET-MAD, first guess at the structure, which DFT may not use (10 atoms): 9 s on 4 vCPUs (Intel Xeon).", "r²SCAN single point, 5 runs (10 atoms): from 6 s (245 k-points, light settings) to 21 s (245 k-points, spin-polarised, light settings) on 4 vCPUs (Intel Xeon), summing to 72 s.", "r²SCAN relaxation (10 atoms, 320 k-points, 6 steps): 10 s on 16 vCPUs (Intel Xeon).", "r²SCAN single point with band energies (10 atoms, 432 k-points, bands at 350 k-points): 25 s on 16 vCPUs (Intel Xeon).", "Together these used 15 vCPU-minutes."]}}